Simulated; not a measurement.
{"formula": "Rb2NpSi3O9", "space_group": "P6_3/m", "property": "relaxed structure and formation energy", "method": {"name": "r²SCAN", "program": "dft", "known_error": "On compounds of Pa to Cm in our tests, with or without rVV10, it missed over 50 measured formation enthalpies by 0.07 to 0.08 eV per atom and 147 volumes by 2.2% on average."}, "notes": ["A learned potential took the relaxation's first steps, and DFT finished it. No distortion of lower symmetry was looked for, except any that an order of spins or orbitals brings, so the crystal may be unstable against one.", "The values with spin–orbit coupling rest on a further run, with no atom moved and the spins started along c. All the others leave it out. With Pa to Cm we haven't tested the coupling's effect on the formation energy against measurement, and it can differ much between functionals and between programs.", "The hull is built from a list of measured and predicted phases of these elements, in the same method. Most of those were relaxed by a learned potential and then loosely by DFT, which in a few left the potential's cell as it was.", "In our tests the cohesive energies of Th to Cm missed by up to 1 eV per atom.", "A label such as O1 counts that element's sites, in the structure's order.", "The formation energy is relative to bcc Rb, α-Np, diamond Si and O₂ molecules.", "Our list of phases has no other structure of this formula, so none was compared.", "A partly filled 5f shell has several states in r²SCAN, and a calculation can end in one that is up to 0.1 eV per atom above the lowest, with another gap and another ranking of the magnetic orders.", "The moments on neptunium are the spins alone, without the orbital moment, which opposes the spin and is usually as large or larger. The real moments on neptunium, and their order, may be quite different, or they may vanish.", "Neptunium has no stable isotope, so this crystal is radioactive.", "With spin–orbit coupling a gap in r²SCAN is usually too narrow, so it needn't be nearer the real one than the gap without.", "r²SCAN can choose the wrong magnetic order, or give one to a crystal that really has none."], "caution": "Some of these results are doubtful; see the notes after them.", "values": {"formation_energy_eV_per_atom": -3.027, "energy_above_hull_meV_per_atom": 0, "cohesive_energy_eV_per_atom": 6.06, "band_gap_eV": 1.92, "gap_is_direct": true, "least_direct_gap_eV": 1.92, "density_g_per_cm3": 4.45, "volume_Å3_per_atom": 15.84, "magnetic_order": "ferromagnetic", "kind_of_order_is_decided_in_this_method": false, "net_moment_μB_per_formula_unit": 3.0, "formation_energy_with_spin_orbit_eV_per_atom": -3.027, "band_gap_with_spin_orbit_eV": 1.78, "dimensions_of_bonding": 3, "is_polar": false, "nearest_neighbours_Å": {"Si–O": 1.6, "Np–O": 2.24, "Rb–O": 2.96}, "neighbours": {"Rb": "9 O (3 at 2.96, 3 at 3.21 and 3 at 3.40 Å) [3 more O at 3.58 Å]", "Np": "6 O at 2.24 Å [NpO₆ octahedron]", "Si": "4 O (2 at 1.60, 1 at 1.65 and 1 at 1.66 Å) [SiO₄ tetrahedron, angles 106 to 116°]", "O1": "2 Si at 1.65 and 1.66 Å (134° apart) and 2 Rb at 3.40 Å", "O2": "1 Si at 1.60 Å, 1 Np at 2.24 Å and 2 Rb at 2.96 and 3.21 Å"}, "shortest_distances_of_other_pairs_Å": {"Si–Si": 3.04, "Np–Si": 3.65, "Rb–Si": 3.68}, "lowest_mixture_of_other_formulas": [{"formula": "Rb2Si4O9", "space_group": "P-1", "share_of_atoms": 0.5, "formation_energy_eV_per_atom": -2.859, "structure_is_by_analogy": true}, {"formula": "Rb2Si2O5", "space_group": "P2_1/c", "share_of_atoms": 0.3, "formation_energy_eV_per_atom": -2.729, "structure_is_by_analogy": true}, {"formula": "NpO2", "space_group": "Fm-3m", "share_of_atoms": 0.2, "formation_energy_eV_per_atom": -3.689, "structure_is_from": "the Materials Project"}], "energy_above_that_mixture_meV_per_atom": -41}, "structure": {"cell": {"a": 7.22, "c": 10.528}, "sites": [["Rb", "4f", "1/3", "2/3", 0.0573], ["Np", "2b", 0, 0, 0], ["Si", "6h", 0.3964, 0.1328, 0.25], ["O", "6h", 0.4921, 0.3933, 0.25], ["O", "12i", 0.0292, 0.7605, 0.6206]], "relaxed_in": "r²SCAN", "before_relaxation": {"source": "a guess, made by putting other elements into another crystal's structure, and relaxing or resizing it with learned potentials", "space_group": "P6_3/m", "cell": {"a": 7.241, "c": 10.552}, "sites": [["Rb", "4f", "1/3", "2/3", 0.0526], ["Np", "2b", 0, 0, 0], ["Si", "6h", 0.3957, 0.1325, 0.25], ["O", "6h", 0.4932, 0.3931, 0.25], ["O", "12i", 0.0292, 0.7604, 0.6212]]}}, "notes_on_the_results": {"notes": ["Another state ties with parallel spins, which are shown by convention.", "Through its 6 O, Np shares corners with 6 Si. Through its 4 O, Si shares corners with 2 Np and 2 Si (Si–O–Si 134°). That count leaves out Rb.", "The relaxed crystal is itself among the listed phases, one built by analogy with a form of Rb₂ThSi₃O₉.", "The magnetic order is undecided, since the lowest states are too close to rank with confidence.", "The band gap is direct, at Γ. Both edges of the gap belong to the majority spin. The valence bands are as high at M, to within 0.01 eV. r²SCAN puts the filled 5f levels of neptunium too high and the empty ones too low, so the real gap may be much wider than r²SCAN's, as it was by 1.5 to 2 eV in our tests of three dioxides."]}, "run_times": {"relaxation_and_ground_state": ["The learned potential PET-OMat, first guess at the structure, which DFT may not use (30 atoms): 12 s on 4 vCPUs (AMD EPYC).", "r²SCAN single point, 13 runs (spin-polarised): from 12 s (30 atoms, 48 k-points) to 3.3 min (60 atoms, 54 k-points) on 16 vCPUs, summing to 17 min.", "r²SCAN single point (30 atoms, 48 k-points, light settings): 36 s on 4 vCPUs (Intel Xeon).", "r²SCAN relaxation, 4 runs (spin-polarised): from 60 s (30 atoms, 108 k-points, 2 steps) to 3.6 min (60 atoms, 12 k-points, 7 steps) on 16 vCPUs (AMD EPYC), summing to 9.6 min.", "r²SCAN single point with band energies, 3 runs (30 atoms, spin-polarised): from 73 s (16 k-points, bands at 17 k-points) to 2.6 min (90 k-points, bands at 32 k-points) on 16 vCPUs, summing to 5.5 min.", "r²SCAN+SOC single point with band energies, 2 runs (30 atoms, 16 k-points): 2.3 min (bands at 17 k-points) and 15 min (with a search for the band edges over many further k-points) on 16 vCPUs (AMD EPYC).", "Together these used 13 vCPU-hours."]}}